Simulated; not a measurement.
{"formula": "Ag2BeGeSe4", "space_group": "I-4", "property": "surface energy and band edges", "of": {"face": "(1 1 0)", "terminations": ["half a plane of Se, with AgBe at 0.17 Å beneath it as cut", "half a plane of Se, with Se at 1.70 Å and AgGe at 1.93 Å beneath it as cut"]}, "method": {"name": "r²SCAN on a slab", "program": "dft"}, "notes": ["The cut leaves half of one plane on each side, and a face that ends in a whole plane can have very different values.", "The cut breaks 6.8 Ag–Se (2.65 to 2.66 Å), 3.4 Be–Se (2.24 Å) and 1.1 Ge–Se (2.39 Å) bonds per nm², for the two new faces together.", "The slab's two sides differ, so its energy and stress are their means, and any pair of numbers is in the order of the terminations.", "The slab is bare and stoichiometric. A learned potential (PET-OMat) chose its cut.", "The remaining notes are on the crystal's structure and ground state.", "r²SCAN puts Cu's and Ag's filled d levels too high, so such a compound's gap is typically 0.6 to 1.1 eV too narrow, and can close."], "caution": "Some of these results are doubtful; see the notes after them.", "values": {"mean_surface_energy_J_per_m2": null, "ionisation_energy_eV": null, "electron_affinity_eV": null}, "structure": {"cell": {"a": 5.937, "c": 10.444}, "sites": [["Ag", "2a", 0, 0, 0], ["Ag", "2c", 0, 0.5, 0.25], ["Be", "2b", 0, 0, 0.5], ["Ge", "2d", 0, 0.5, 0.75], ["Se", "8g", 0.2022, 0.2414, 0.6183]], "relaxed_in": "r²SCAN", "starting_structure": "a calculated one from the Alexandria database", "slab": {"atoms": 80, "thickness_A": 21.0, "surface_cell": {"a": 6.7, "b": 13.4, "gamma": 77.6}}}, "ground_state": {"method": "r²SCAN", "program": "dft", "energy_above_hull_meV_per_atom": 8, "magnetic_order": "none"}, "notes_on_the_results": {"notes": ["As cut, the slab has an electric field inside, from a polar cut or from charge that passes between its sides, and it wasn't relaxed. Another termination of this face needn't have one. Such a field tilts a slab's levels, and makes its energy depend on its thickness. So its figures are unreliable, and none is given as a value."], "on_the_method": {"known_error": "None applies, since it gives no value."}}, "run_times": {"this_property": ["The learned potential PET-OMat, first guess at the structure, which DFT may not use (8 atoms): 7 s on 4 vCPUs (Intel Xeon).", "The learned potential PET-OMat, screening and relaxations of candidate slabs, 4 runs (at most 128 atoms): from 69 s (1 face) to 5.2 min (14 faces) on 16 vCPUs, summing to 10 min.", "r²SCAN single point, 28 runs: from 16 s (32 atoms, 6 k-points, cell with vacuum) to 12 min (96 atoms, 30 k-points, cell with vacuum) on 16 vCPUs (AMD EPYC), summing to 79 min.", "r²SCAN single point, 11 runs: from 14 s (8 atoms, 64 k-points) to 1.8 min (32 atoms, 15 k-points, cell with vacuum) on 4 vCPUs, summing to 6.1 min.", "r²SCAN relaxation in a fixed cell, 5 runs (cell with vacuum): from 40 s (24 atoms, 9 k-points, 6 steps) to 3.5 min (48 atoms, 12 k-points, 7 steps) on 16 vCPUs, summing to 9.0 min.", "HSE06 single point with band energies (8 atoms, 75 k-points, bands at 3 k-points): 24 s on 16 vCPUs (AMD EPYC).", "r²SCAN single point with band energies, 2 runs (8 atoms, bands at 1 k-point): 10 s (75 k-points) and 10 s (4×4×4 k-mesh) on 4 vCPUs (AMD EPYC).", "r²SCAN single point with band energies (48 atoms, 15 k-points, bands at 22 k-points, cell with vacuum): 2.3 min on 16 vCPUs (AMD EPYC).", "HSE06 single point, 2 runs (cell with vacuum): 14 min (24 atoms, 9 k-points) and 20 min (32 atoms, 6 k-points) on 16 vCPUs (AMD EPYC).", "Together these used 36 vCPU-hours.", "These runs were for 8 cuts of its faces together."]}}